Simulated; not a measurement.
{"formula": "MgCr2O4", "space_group": "Fd-3m", "property": "formation and cohesive energy", "units": {"formation energy": "eV per atom", "cohesive energy": "eV per atom"}, "notes": ["The measured volume is a single paper's, mostly at room temperature, and other papers' can differ from it by 1 or 2%.", "These energies are for 0 K, without zero-point motion, and without spin–orbit coupling unless their method names it.", "The starting structure is a measured one from the Crystallography Open Database, with 14 atoms in the primitive cell.", "The ground states with a U are in r²SCAN+U (U = 1 eV on Cr) and PBE+U (U = 2.8 eV on Cr).", "Each ground state has the lowest of a few collinear magnetic orders, which needn't be the real crystal's.", "A method without structure_from relaxed the crystal itself. Its time sums all of its runs on this crystal, with any search of magnetic orders. A method with structure_from starts from that ground state, whose runs its time leaves out, and so does one with relaxed_again_from, which then relaxes the crystal by its own method. Runs on elements and free atoms, which many crystals share, are mostly left out too. Machines differ, so like runs' times can differ severalfold. K-points are counted before symmetry."], "calculated": {"learned potentials": [{"method": "PET-OMATPES (a learned potential that was trained on r²SCAN), at its own relaxed structure and not DFT's", "program": "UPET 0.3.1; MACE 0.3.16; ASE 3.30", "values": {"formation energy": -2.673}, "vCPU_hours": 0.23, "longest_run": "The learned potentials MACE-MPA-0, PET-MAD, PET-OMat and PET-OMATPES, relaxation in each (8 atoms): 48 s on 4 vCPUs (AMD EPYC)"}], "the local density approximation": [{"method": "LDA", "program": "our DFT code", "notes": ["Its PAW files were made for PBE, and in tests two programs' LDA formation energies typically differed by 0.01 eV per atom, and by 0.02 in oxides."], "values": {"formation energy": -2.428}, "volume_above_measured_percent": -4.9, "magnetic_order": "antiferromagnetic", "vCPU_hours": 0.72, "longest_run": "Our DFT code, LDA single point with band energies (28 atoms, 150 k-points, bands at 23 k-points, spin-polarised): 34 s on 16 vCPUs (AMD EPYC)"}], "GGAs": [{"method": "BLYP", "program": "our DFT code", "values": {"formation energy": -2.406}, "volume_above_measured_percent": 4.8, "magnetic_order": "antiferromagnetic", "vCPU_hours": 0.49, "longest_run": "Our DFT code, BLYP single point with band energies (28 atoms, 150 k-points, bands at 65 k-points, spin-polarised): 23 s on 16 vCPUs (AMD EPYC)"}, {"method": "PBE", "program": "VASP 6.6.1", "values": {"formation energy": -2.222}, "volume_above_measured_percent": 2.2, "magnetic_order": "antiferromagnetic"}, {"method": "PBE", "program": "our DFT code", "values": {"formation energy": -2.22}, "volume_above_measured_percent": 2.1, "magnetic_order": "antiferromagnetic", "vCPU_hours": 0.53, "longest_run": "Our DFT code, PBE single point with band energies (28 atoms, 150 k-points, bands at 65 k-points, spin-polarised): 46 s on 16 vCPUs (Intel Xeon)"}, {"method": "PBEsol", "program": "our DFT code", "values": {"formation energy": -2.243}, "volume_above_measured_percent": -1.4, "magnetic_order": "antiferromagnetic", "vCPU_hours": 0.5, "longest_run": "Our DFT code, PBEsol single point with band energies (28 atoms, 150 k-points, bands at 65 k-points, spin-polarised): 38 s on 16 vCPUs (Intel Xeon)"}, {"method": "PBEsol", "program": "VASP 6.6.1", "values": {"formation energy": -2.251}, "volume_above_measured_percent": -1.3, "magnetic_order": "antiferromagnetic"}, {"method": "revPBE", "program": "our DFT code", "values": {"formation energy": -2.098}, "volume_above_measured_percent": 4.4, "magnetic_order": "antiferromagnetic", "vCPU_hours": 0.65, "longest_run": "Our DFT code, revPBE single point with band energies (28 atoms, 150 k-points, bands at 65 k-points, spin-polarised): 49 s on 16 vCPUs (Intel Xeon)"}, {"method": "RPBE", "program": "our DFT code", "values": {"formation energy": -2.093}, "volume_above_measured_percent": 5.1, "magnetic_order": "antiferromagnetic", "vCPU_hours": 0.55, "longest_run": "Our DFT code, RPBE single point with band energies (28 atoms, 150 k-points, bands at 65 k-points, spin-polarised): 46 s on 16 vCPUs (Intel Xeon)"}], "GGAs with dispersion forces": [{"method": "BEEF-vdW", "program": "VASP 6.6.1", "values": {"formation energy": -2.288}, "volume_above_measured_percent": 3.9, "magnetic_order": "antiferromagnetic"}, {"method": "optB86b-vdW", "program": "VASP 6.6.1", "values": {"formation energy": -2.386}, "volume_above_measured_percent": 0.4, "magnetic_order": "antiferromagnetic"}, {"method": "optB88-vdW", "program": "VASP 6.6.1", "values": {"formation energy": -2.502}, "volume_above_measured_percent": 1.1, "magnetic_order": "antiferromagnetic"}, {"method": "PBE+D3", "program": "our DFT code", "values": {"formation energy": -2.249}, "volume_above_measured_percent": 0.2, "magnetic_order": "antiferromagnetic", "vCPU_hours": 0.52, "longest_run": "Our DFT code, PBE+D3 single point with band energies (28 atoms, 150 k-points, bands at 65 k-points, spin-polarised): 47 s on 16 vCPUs (Intel Xeon)"}, {"method": "rev-vdW-DF2", "program": "VASP 6.6.1", "values": {"formation energy": -2.374}, "volume_above_measured_percent": 0.5, "magnetic_order": "antiferromagnetic"}, {"method": "revPBE+D3", "program": "our DFT code", "values": {"formation energy": -2.16}, "volume_above_measured_percent": 0.4, "magnetic_order": "antiferromagnetic", "vCPU_hours": 0.45, "longest_run": "Our DFT code, revPBE+D3 single point with band energies (28 atoms, 150 k-points, bands at 65 k-points, spin-polarised): 22 s on 16 vCPUs (AMD EPYC)"}, {"method": "rVV10", "program": "VASP 6.6.1", "values": {"formation energy": -2.424}, "volume_above_measured_percent": 3.1, "magnetic_order": "antiferromagnetic"}, {"method": "vdW-DF-cx", "program": "VASP 6.6.1", "values": {"formation energy": -2.315}, "volume_above_measured_percent": -0.3, "magnetic_order": "antiferromagnetic"}, {"method": "vdW-DF2", "program": "VASP 6.6.1", "values": {"formation energy": -2.607}, "volume_above_measured_percent": 6.7, "magnetic_order": "antiferromagnetic"}, {"method": "vdW-DF3-opt2", "program": "VASP 6.6.1", "values": {"formation energy": -2.402}, "volume_above_measured_percent": 0.0, "magnetic_order": "antiferromagnetic"}, {"method": "BEEF-vdW, with its ensemble's spread", "program": "VASP 6.6.1", "relaxed_again_from": "r²SCAN+U", "magnetic_order_of_its_ground_state": "antiferromagnetic", "uncertainty_of_the_calculation": {"formation energy": 0.31}, "values": {"formation energy": -2.288}}], "meta-GGAs": [{"method": "LAK", "program": "VASP 6.6.1", "values": {"formation energy": -2.719}, "volume_above_measured_percent": 2.5, "magnetic_order": "antiferromagnetic"}, {"method": "MS2", "program": "VASP 6.6.1", "values": {"formation energy": -2.538}, "volume_above_measured_percent": -0.1, "magnetic_order": "antiferromagnetic"}, {"method": "revTPSS", "program": "VASP 6.6.1", "notes": ["In our tests this functional took one or more elements, which it isn't run on, to energies that seem too low by over 0.1 eV per atom. A compound could do the same."], "values": {"formation energy": -2.294}, "volume_above_measured_percent": 0.7, "magnetic_order": "antiferromagnetic"}, {"method": "r²SCAN", "program": "our DFT code", "values": {"formation energy": -2.637, "cohesive energy": 5.5}, "volume_above_measured_percent": 0.1, "magnetic_order": "antiferromagnetic", "vCPU_hours": 0.63, "longest_run": "Our DFT code, r²SCAN single point with band energies (28 atoms, 150 k-points, bands at 19 k-points, spin-polarised): 41 s on 16 vCPUs (Intel Xeon)"}, {"method": "r²SCAN", "program": "VASP 6.6.1", "values": {"formation energy": -2.657, "cohesive energy": 5.5}, "volume_above_measured_percent": 0.1, "magnetic_order": "antiferromagnetic"}, {"method": "r²SCAN", "program": "ABINIT 10.8.3", "notes": ["With this program's PAW files, the formation energies of some oxides, nitrides and fluorides lay 0.04 to 0.07 eV per atom from another program's in tests."], "values": {"formation energy": -2.636}, "volume_above_measured_percent": 0.4, "magnetic_order": "antiferromagnetic"}, {"method": "r²SCAN+D3", "program": "our DFT code", "values": {"formation energy": -2.659}, "volume_above_measured_percent": -0.7, "magnetic_order": "antiferromagnetic", "vCPU_hours": 0.64, "longest_run": "Our DFT code, r²SCAN+D3 single point with band energies (28 atoms, 150 k-points, bands at 65 k-points, spin-polarised): 63 s on 16 vCPUs (AMD EPYC)"}, {"method": "r²SCAN+D4", "program": "our DFT code", "values": {"formation energy": -2.693}, "volume_above_measured_percent": 3.2, "magnetic_order": "antiferromagnetic", "vCPU_hours": 0.45, "longest_run": "Our DFT code, r²SCAN+D4 single point with band energies (28 atoms, 150 k-points, bands at 65 k-points, spin-polarised): 25 s on 16 vCPUs (AMD EPYC)"}, {"method": "r²SCAN+rVV10", "program": "our DFT code", "values": {"formation energy": -2.679, "cohesive energy": 5.64}, "volume_above_measured_percent": -0.6, "magnetic_order": "antiferromagnetic", "vCPU_hours": 0.49, "longest_run": "Our DFT code, r²SCAN+rVV10 single point with band energies (28 atoms, 150 k-points, bands at 65 k-points, spin-polarised): 41 s on 16 vCPUs (Intel Xeon)"}, {"method": "SCAN", "program": "VASP 6.6.1", "values": {"formation energy": -2.725}, "volume_above_measured_percent": -0.5, "magnetic_order": "antiferromagnetic"}], "functionals with a Hubbard U": [{"method": "PBE+U", "program": "our DFT code", "is_fitted_to_such_measurements": true, "notes": ["The reference energies of O₂, F₂, Cl₂ and each metal with a U, and most values of U, were fitted to measured formation enthalpies, which may have included this crystal's."], "values": {"formation energy": -2.581}, "volume_above_measured_percent": 3.8, "magnetic_order": "antiferromagnetic", "vCPU_hours": 0.61, "longest_run": "Our DFT code, PBE+U single point with band energies (28 atoms, 216 k-points, bands at 64 k-points, spin-polarised): 48 s on 16 vCPUs (Intel Xeon)"}, {"method": "r²SCAN+U", "program": "our DFT code", "is_fitted_to_such_measurements": true, "notes": ["The reference energies of O₂, F₂, Cl₂ and each metal with a U, and most values of U, were fitted to measured formation enthalpies, which may have included this crystal's."], "values": {"formation energy": -2.621}, "volume_above_measured_percent": 0.6, "magnetic_order": "antiferromagnetic", "vCPU_hours": 0.64, "longest_run": "Our DFT code, r²SCAN+U single point with band energies (28 atoms, 150 k-points, bands at 65 k-points, spin-polarised): 52 s on 16 vCPUs (Intel Xeon)"}], "hybrid functionals": [{"method": "B3LYP", "program": "our DFT code", "values": {"formation energy": -2.72}, "volume_above_measured_percent": 2.1, "magnetic_order": "antiferromagnetic", "vCPU_hours": 3.5, "longest_run": "Our DFT code, B3LYP relaxation (28 atoms, 32 k-points, spin-polarised, 5 steps): 3.6 min on 16 vCPUs (Intel Xeon)"}, {"method": "HSE06", "program": "our DFT code", "values": {"formation energy": -2.552}, "volume_above_measured_percent": -0.2, "magnetic_order": "antiferromagnetic", "vCPU_hours": 3.4, "longest_run": "Our DFT code, HSE06 single point (28 atoms, 32 k-points, spin-polarised): 3.6 min on 16 vCPUs (AMD EPYC)"}, {"method": "HSE06+D3", "program": "our DFT code", "values": {"formation energy": -2.593}, "volume_above_measured_percent": -2.2, "magnetic_order": "antiferromagnetic", "vCPU_hours": 3.1, "longest_run": "Our DFT code, HSE06+D3 single point (28 atoms, 32 k-points, spin-polarised): 2.8 min on 16 vCPUs (AMD EPYC)"}, {"method": "HSEsol", "program": "our DFT code", "values": {"formation energy": -2.625}, "volume_above_measured_percent": -2.4, "magnetic_order": "antiferromagnetic", "vCPU_hours": 7.0, "longest_run": "Our DFT code, HSEsol relaxation (28 atoms, 32 k-points, spin-polarised, 5 steps): 10 min on 16 vCPUs (AMD EPYC)"}, {"method": "PBE0", "program": "our DFT code", "values": {"formation energy": -2.563}, "volume_above_measured_percent": -0.2, "magnetic_order": "antiferromagnetic", "vCPU_hours": 3.5, "longest_run": "Our DFT code, PBE0 single point (28 atoms, 32 k-points, spin-polarised): 5.0 min on 16 vCPUs (AMD EPYC)"}, {"method": "r²SCAN0", "program": "our DFT code", "values": {"formation energy": -2.787}, "volume_above_measured_percent": -1.2, "magnetic_order": "antiferromagnetic", "vCPU_hours": 4.2, "longest_run": "Our DFT code, r²SCAN0 single point (28 atoms, 32 k-points, spin-polarised): 5.2 min on 16 vCPUs (AMD EPYC)"}, {"method": "r²SCANh", "program": "our DFT code", "values": {"formation energy": -2.709}, "volume_above_measured_percent": -0.4, "magnetic_order": "antiferromagnetic", "vCPU_hours": 2.7, "longest_run": "Our DFT code, r²SCANh single point (28 atoms, 32 k-points, spin-polarised): 2.1 min on 16 vCPUs (AMD EPYC)"}]}, "without_a_value": [{"methods": ["AM05 in VASP"], "why": "It ran, and gave no value of this that we count. Its report says: Elemental O couldn't be calculated in AM05, so there is no formation energy."}, {"methods": ["r²SCAN-L in VASP"], "why": "Our set-up doesn't run it."}, {"methods": ["OFR2 in VASP"], "why": "Our set-up doesn't run it."}, {"methods": ["AFQMC on cohesion"], "why": "Our set-up doesn't run it: As it's set up here, AFQMC walks closed shells at one k-point, so it takes only an insulator without moments, and this crystal isn't one."}, {"methods": ["diffusion Monte Carlo on cohesion"], "why": "Our set-up doesn't run it: As it's set up here, diffusion Monte Carlo takes only an insulator without moments, and this crystal isn't one."}, {"methods": ["the RPA on formation and cohesion"], "why": "It gave no result. On the k-mesh that its cell needs, one of the RPA's runs could outlast the 20 hours on 32 vCPUs that a run is given here."}]}